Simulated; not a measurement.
{"formula": "BaBi2B4O10", "space_group": "P2_1/c", "property": "point defect", "of": {"defect": "interstitial O"}, "method": {"name": "r²SCAN supercell at one k-point, searched from several starting structures in PBEsol, relaxed in VASP, given its energies by single points in our DFT code, corrected for its size, and set against HSE06's band edges", "program": "VASP 6.6.1 for the supercells' structures, with our DFT code for their energies, our DFT code for the band edges and the permittivity, and pydefect 0.10.1 for the correction", "known_error": "This sort of defect wasn't checked systematically, but donors' levels deeper than 0.1 eV were 0.4 eV from measured ones on average, and anion vacancies' 0.6 eV; formation energies were 0.5 eV off for Schottky and Frenkel pairs, nearly all in halides, and a like calculation of neutral oxygen vacancies was 0.8 eV off. All those tests but the oxygen vacancies' had VASP's energies for the supercells, and not our DFT code's. The cells weren't relaxed again in our DFT code, which would usually change the energies only slightly."}, "notes": ["Charges from +2 to −2 were calculated, in a supercell of 136 atoms whose images lie 12.0 Å apart. There, at one mean-value k-point, away from Γ, VASP relaxed 16 defect structures with PBEsol, and then, with r²SCAN, the best at each charge that the defect held. A relaxation stops, often at its first step in the second functional, once it is predicted to gain under 4 meV more in the first or 8 meV in the second, and that gain is counted. One that runs out of steps may have up to 50 meV left. The size correction (after Kumagai and Oba) uses a static permittivity of 11.1 to 16.0 by axis.", "The remaining notes are on the crystal's structure and ground state.", "With spin–orbit coupling a gap in r²SCAN is usually too narrow, so it needn't be nearer the real one than the gap without."], "caution": "Some of these results are doubtful; see the notes after them.", "values": {"host_band_gap_eV": 4.7, "stable_charges": [2, 1, 0, -2], "transition_levels": [{"charges": "+2/+1", "above_valence_band_eV": 0.71, "below_conduction_band_eV": 3.99}, {"charges": "+1/0", "above_valence_band_eV": 1.06, "below_conduction_band_eV": 3.63}, {"charges": "0/-2", "above_valence_band_eV": 2.04, "below_conduction_band_eV": 2.66}], "formation_energy_with_fermi_level_at_valence_band_top_eV": {"+2": 0.79, "+1": 1.5, "0": 2.56, "-1": 4.79, "-2": 6.64}, "formation_energy_with_fermi_level_in_mid_gap_eV": 1.94, "growth_for_these_energies": {"favours_the_defect": "most", "chemical_potentials_from_elements_at_0_K_eV": {"O": -1.1}, "in_equilibrium_with": ["O₂ gas at 1000 K and 1 bar"]}, "opposite_growth": {"chemical_potentials_from_elements_at_0_K_eV": {"O": -2.31}, "in_equilibrium_with": ["elemental Bi", "solid BaB₄O₇ from the Materials Project"], "adds_to_formation_energy_eV": 1.21}, "unpaired_electrons": {"+2": 0, "+1": 1, "0": 0, "-2": 0}}, "structure": {"cell": {"a": 10.173, "b": 6.392, "c": 12.491, "beta": 102.99}, "sites": [["Ba", "4e", 0.1276, 0.0936, 0.3765], ["Bi", "4e", 0.273, 0.6493, 0.6283], ["Bi", "4e", 0.4834, 0.178, 0.6169], ["B", "4e", 0.0063, 0.1094, 0.1048], ["B", "4e", 0.1971, 0.1292, 0.659], ["B", "4e", 0.2166, 0.5842, 0.3276], ["B", "4e", 0.3879, 0.2049, 0.8297], ["O", "4e", 0.0556, 0.5818, 0.6374], ["O", "4e", 0.0889, 0.2353, 0.5766], ["O", "4e", 0.1264, 0.6641, 0.3996], ["O", "4e", 0.1323, 0.0083, 0.73], ["O", "4e", 0.2733, 0.5024, 0.0966], ["O", "4e", 0.2874, 0.7272, 0.7982], ["O", "4e", 0.2889, 0.2124, 0.2257], ["O", "4e", 0.313, 0.0653, 0.8885], ["O", "4e", 0.4385, 0.124, 0.4054], ["O", "4e", 0.4959, 0.0965, 0.7901]], "relaxed_in": "r²SCAN", "starting_structure": "a calculated one from the Materials Project"}, "ground_state": {"method": "r²SCAN", "program": "our DFT code", "energy_above_hull_meV_per_atom": 0, "magnetic_order": "none"}, "notes_on_the_results": {"notes": ["Aligned by the mean electrostatic potential, HSE06's valence-band top lies 0.59 eV below r²SCAN's, and its conduction-band bottom 0.22 eV above r²SCAN's, whose gap is 3.89 eV with the supercell's settings. These values leave out spin–orbit coupling, which narrows the ground state's gap by 0.41 eV. Unless it is said below, a deep level stays put while those edges move, so its depth changes by that edge's shift.", "The formation energies and levels are from single points in our DFT code with r²SCAN, at the same k-point, on the structures that VASP relaxed: the perfect cell's and the defect's at charges of +2, +1, 0, −1 and −2. The elements' energies are our DFT code's too, as the chemical potentials are. The structures, the spins, the orbitals that decide which states count and the relaxation that follows a capture are VASP's. So are r²SCAN's own gap and band edges above, and the energy by which the perfect crystal traps a carrier, which therefore compares only roughly with the energies here.", "The level (0/−2) takes more than one electron at once (negative U), and there the charge −1 lies 0.19 eV higher.", "At a charge of −2, it has 3 Bi at 2.14 to 2.29 Å, 3 O at 2.28 to 2.56 Å and 1 Ba at 2.82 Å. At a charge of 0, it has 1 O at 1.47 Å. At a charge of +1, with one unpaired electron and 35% of the atoms' spin on one O, it has 1 O at 1.41 Å. At a charge of +2, it has 1 O at 1.42 Å.", "From its element at 0 K, whatever else that would form, it costs 1.10 eV less.", "At a charge of 0 the defect can capture an electron from the conduction-band bottom, which frees 2.47 eV. Its luminescence isn't settled, since with the atoms held the charge of −1 didn't stay on the defect, so these numbers are only for information. The atoms then move, and give 2.60 eV to phonons, which is more than that, so it gives off no light. Of that relaxation, 0.18 eV is the correction for the cell's size, mostly for the ions' polarisation beyond it. The motion and its forces are only those within the cell. By the forces that set off that motion, the phonons' mean energy is 13 meV, and so the Huang–Rhys factor is 202. The two states' parabolas cross 0.00 eV up, which is the classical barrier to capture without light. Any error in HSE06's gap passes into these energies. This capture is at the level (0/−1), 2.23 eV above the valence-band top and 2.47 eV below the conduction-band bottom. That isn't among the levels above, since the state at a charge of −1 misses being stable by 0.19 eV where it comes nearest. In that state, with one unpaired electron and 69% of the atoms' spin on one O, it has 2 Bi at 2.18 to 2.24 Å and 4 O at 2.23 to 2.58 Å.", "O₂ is taken as no richer than at 1000 K and 1 bar, and all else is at 0 K. With the Fermi level less than 1.38 eV below the conduction-band bottom its energy is below zero, so it would form until it had pushed the Fermi level back.", "By this method, the last hole at a charge of +2 is bound hardly more deeply, if at all, than one that traps itself in the perfect crystal, which gains 0.51 eV with its self-interaction avoided. So it may belong or pass to the host, and that charge may not be stable. Each charge's spin was chosen at a k-point that splits degenerate levels, and in PBEsol unless another came close there, so a higher one may be the true one. Only its likeliest places were calculated, so a lower one may have been missed. Only the nearest neighbours are listed, so longer bonds may be left out. In such a compound of Bi, HSE06's gap may be too wide as well as too narrow, and the levels' depths err with it. The edges' error also passes into the formation energies of charged states, and of those with a shallow or localised carrier.", "The remaining notes are on the crystal's structure and ground state.", "The ground state's band edges weren't searched for again with spin–orbit coupling, so its gap with that may be too wide.", "Without spin–orbit coupling, a wide gap in r²SCAN of an oxide of Bi is typically within about 10% of the measured edge of absorption."]}, "run_times": {"this_property": ["Our DFT code, r²SCAN single point (68 atoms, 18 k-points): 20 s on 16 vCPUs (AMD EPYC).", "Our DFT code, r²SCAN single point, 6 runs (1 k-point): from 58 s (137 atoms, charged cell) to 2.1 min (137 atoms, spin-polarised, charged cell) on 4 vCPUs (Intel Xeon), summing to 9.3 min.", "Our DFT code, HSE06 single point with band energies (68 atoms, 12 k-points, bands at 2 k-points): 6.1 min on 32 vCPUs (AMD EPYC).", "Our DFT code, r²SCAN single point with band energies (68 atoms, 30 k-points, bands at 4 k-points): 18 s on 16 vCPUs (AMD EPYC).", "Our DFT code, r²SCAN DFPT Γ-point phonons, permittivity and Born charges with their ground state (68 atoms, 18 k-points, further k-points of its own for the field's response): 7.0 min on 16 vCPUs (AMD EPYC).", "pydefect, finite-size charge corrections, 20 runs: 2 to 6 s each on 4 vCPUs, summing to 69 s.", "Its runs, timed or not, include those on the perfect crystal, and any on an element, but not those behind its hull of competing phases."]}}